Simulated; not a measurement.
{"formula": "C8H7BrO4", "space_group": "P2_1/c", "property": "Bader charges", "method": {"name": "r²SCAN+rVV10, with Bader's analysis of the density", "program": "our DFT code", "known_error": "In our tests on over 100 crystals, our DFT code's and VASP's mean charges of an element differed by 0.01 e in the median, and by about 0.3 e at most, in perchlorates, where our DFT code's match a calculation with all the electrons."}, "notes": ["Sites are numbered by element in the order of the structure's list, and are given only where an element's atoms differ by 0.05 e or more.", "A Bader charge is not an oxidation state: in a salt it's usually smaller, and in an alloy it also counts how the atoms share the space.", "Our own script averages the atoms' charges, and gives any maximum of the density on a bond between two like atoms of a non-metal or metalloid to those atoms.", "The remaining notes are on the crystal's structure and ground state.", "In a crystal of molecules, the gap in r²SCAN+rVV10 was typically 35 to 45% narrower than by G₀W₀ in our tests."], "values": {"mean_charges_e": {"C": 0.51, "H": 0.08, "O": -1.18, "Br": 0.05}, "charges_of_unlike_sites_e": {"C1": 0.04, "C2": 0.45, "C3": 0.43, "C4": 0.04, "C5": 1.65, "C6": -0.02, "C7": -0.09, "C8": 1.6, "H1": 0.08, "H2": 0.06, "H3": 0.08, "H4": 0.05, "H5": 0.14, "H6": 0.08, "H7": 0.07, "O1": -1.14, "O2": -1.13, "O3": -1.23, "O4": -1.2}, "mean_basin_volumes_Å3": {"C": 8.5, "H": 6.1, "O": 15.9, "Br": 33.6}}, "structure": {"cell": {"a": 3.829, "b": 21.918, "c": 10.025, "beta": 99.56}, "sites": [["C", "4e", 0.0439, 0.155, 0.1054], ["C", "4e", 0.0578, 0.0972, 0.1778], ["C", "4e", 0.1092, 0.5685, 0.9041], ["C", "4e", 0.12, 0.5457, 0.3639], ["C", "4e", 0.1198, 0.0119, 0.7902], ["C", "4e", 0.1542, 0.6666, 0.5314], ["C", "4e", 0.2544, 0.1935, 0.1883], ["C", "4e", 0.42, 0.1608, 0.3094], ["H", "4e", 0.0017, 0.6498, 0.6071], ["H", "4e", 0.1503, 0.0807, 0.5733], ["H", "4e", 0.1994, 0.7153, 0.548], ["H", "4e", 0.2066, 0.6048, 0.8456], ["H", "4e", 0.2888, 0.5467, 0.4622], ["H", "4e", 0.2918, 0.5601, 0.9972], ["H", "4e", 0.4052, 0.6422, 0.5494], ["O", "4e", 0.0914, 0.5121, 0.8299], ["O", "4e", 0.2799, 0.1021, 0.2996], ["O", "4e", 0.2993, 0.0556, 0.8355], ["O", "4e", 0.3578, 0.6756, 0.0974], ["Br", "4e", 0.3515, 0.2254, 0.6603]], "relaxed_in": "r²SCAN+rVV10", "starting_structure": "a measured one from the Crystallography Open Database"}, "ground_state": {"method": "r²SCAN+rVV10", "program": "our DFT code", "energy_above_hull_meV_per_atom": 276, "magnetic_order": "none"}, "notes_on_the_results": {"notes": ["The remaining notes are on the crystal's structure and ground state.", "Its volume ends 5% smaller than in the measured structure from which it began. The calculation leaves out thermal and zero-point expansion."]}, "run_times": {"this_property": ["Our DFT code, r²SCAN+rVV10 single point with Bader charges (80 atoms, 48 k-points): 56 s on 16 vCPUs (Intel Xeon)."]}}